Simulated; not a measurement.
{"material": "amorphous Al₄₈Ge₄₀Zr₁₂ oxide", "family": "optical oxide films and glasses", "design": {"base": "Al", "second": "Zr", "second_percent": 12, "third": "Ge", "third_percent": 40, "fourth": null, "fourth_percent": 0}, "nominal_atomic_percent": {"Al": 17.39, "Ge": 14.49, "O": 63.77, "Zr": 4.35}, "method": "One cell of this glass, which learned potentials quenched from the melt and DFT then relaxed. One cell's values scatter about the glass's. Springs kept the hot anions from pairing. So fast a quench leaves more disorder than a real glass has, and the composition may really crystallise or unmix. VASP then calculated the cells in r²SCAN+rVV10 at one k-point, without spin. A learned potential proposes how the ions follow a strain or a field, and directions in which it slides are pinned. That can leave one cell's modulus a fifth too high. The moduli are Voigt's averages, an upper bound. Neighbours are counted within 1.32 times the cation's usual distance to its three nearest anions, and their means are over the cations. The mean bond length averages each kind of bond's median. The formation energy is from the elements' crystals and molecules, with no correction. The electrons' responses are plain r²SCAN's. The spectrum is of independent electrons on a finer mesh, with the empty bands raised by HSE06's shift. Tauc's line is fitted where α is 30,000 to 200,000 per cm, and no gap is given where it ends well below the cells' lowest transitions. The index is at 633 nm, from ε∞ in a finite field, with that spectrum's dispersion.", "check_against_measurements": {"summary": "Against measurements on dense films and bulk glasses of oxides and oxynitrides, this method's mean error, and its root-mean-square error in a change, were: density 1% low and 5% (45 cases); Young's modulus 18% low and 21% (29 cases); index 1% high and 3% (34 cases); dielectric constant κ 3% low and 37% (76 cases); Tauc gap 13% low and 23% (31 cases, and 1 with no value). Over amorphous materials of all sorts, they were 1% high and 2% for 50 bond lengths, and 1% high and 13% for 53 coordination numbers. No formation energy or thermal conductivity was compared.", "properties": {"density": {"bar": "met", "least_change_taken_as_resolved": "12%"}, "Young's modulus": {"bar": "missed, with an error in a change of 21% (23% among films), against a bar of 11% and 64% for predicting no change", "least_change_taken_as_resolved": "26%"}, "refractive index": {"bar": "missed, with an error in a change of 4.1% among films, against a bar of 3.5% and 19% for predicting no change", "least_change_taken_as_resolved": "7%"}, "dielectric constant κ": {"bar": "missed, with an error in a change of 37% (45% among films), against a bar of 15% and 90% for predicting no change", "least_change_taken_as_resolved": "57%"}, "Tauc gap": {"bar": "missed, with an error in a change of 23%, against a bar of 9% and 39% for predicting no change", "least_change_taken_as_resolved": "26%"}, "mean bond length": {"bar": "missed, with an error in a change of 2.7% among films, against a bar of 2% and 22% for predicting no change", "least_change_taken_as_resolved": "4%"}, "mean coordination number": {"bar": "missed, with an error in a change of 13% (15% among films), against a bar of 10% and 69% for predicting no change", "least_change_taken_as_resolved": "17%"}}}, "atoms_in_the_cell": {"Al": 18, "Ge": 15, "O": 65, "Zr": 4}, "density_g_per_cm3": 4.186, "youngs_modulus_gpa": 122.904, "mean_coordination": 4.946, "mean_bond_length_angstrom": 1.86, "formation_energy_ev_per_atom": -2.614, "static_dielectric_constant": 10.699, "refractive_index": 1.807, "tauc_gap_ev": 4.854, "bulk_modulus_gpa": 92.367, "shear_modulus_gpa": 48.076, "electronic_dielectric_constant": 3.194, "hse06_gap_between_levels_at_gamma_ev": 4.548, "failures": [], "structure_from_the_learned_potential": {"cubic_cell_side_angstrom": 10.597, "positions_angstrom": {"Al": [[3.232, 10.161, 10.19], [6.308, 10.309, 1.501], [4.309, 4.26, 9.97], [0.928, 7.753, 4.335], [8.499, 0.745, 3.305], [3.434, 6.35, 6.188], [0.762, 1.749, 7.021], [7.035, 7.336, 1.547], [0.626, 4.755, 5.426], [8.914, 10.378, 7.811], [1.58, 3.371, 9.512], [0.213, 10.141, 5.31], [2.411, 6.279, 1.141], [3.48, 3.757, 7.013], [5.054, 5.174, 2.176], [9.638, 4.43, 7.739], [5.49, 1.215, 10.281], [8.48, 2.173, 10.03]], "Ge": [[3.218, 9.082, 5.272], [1.768, 2.073, 4.086], [0.293, 0.671, 10.355], [9.606, 9.186, 2.219], [2.311, 7.869, 8.884], [6.554, 3.157, 8.086], [6.707, 0.372, 5.653], [4.307, 8.042, 2.805], [10.08, 6.267, 2.468], [9.749, 7.432, 7.023], [6.397, 5.02, 5.644], [5.793, 8.59, 9.576], [10.583, 6.277, 9.635], [3.928, 0.872, 7.247], [6.273, 8.089, 6.323]], "O": [[10.398, 9.855, 0.803], [1.857, 9.472, 9.271], [4.065, 8.492, 9.955], [4.255, 0.491, 8.957], [5.827, 8.57, 1.959], [7.894, 3.562, 0.527], [0.848, 1.24, 5.255], [7.997, 10.111, 2.115], [1.93, 3.353, 0.651], [4.412, 2.622, 10.532], [3.934, 5.396, 0.736], [2.932, 9.982, 6.757], [6.412, 10.059, 10.308], [6.581, 1.467, 1.322], [6.802, 1.871, 9.274], [9.233, 0.572, 9.382], [7.691, 0.769, 7.009], [7.285, 3.874, 6.646], [1.001, 5.429, 1.785], [2.895, 7.784, 1.869], [3.217, 6.891, 7.853], [7.106, 1.258, 4.208], [1.683, 6.766, 10.213], [5.009, 0.499, 5.923], [8.467, 3.524, 8.757], [6.013, 8.787, 7.893], [2.3, 4.874, 6.134], [0.949, 3.646, 4.023], [6.839, 7.354, 10.324], [9.74, 10.2, 3.815], [4.624, 7.792, 5.833], [10.406, 8.336, 5.647], [3.432, 2.041, 3.685], [6.675, 5.602, 1.495], [6.994, 9.259, 5.254], [10.407, 0.151, 6.969], [0.249, 6.11, 4.188], [0.959, 1.834, 8.845], [7.116, 6.568, 6.152], [2.654, 2.115, 6.831], [0.013, 3.368, 6.667], [2.477, 7.37, 5.102], [9.526, 6.289, 0.447], [8.932, 6.021, 8.648], [4.947, 2.664, 7.444], [3.038, 4.105, 8.755], [4.737, 6.435, 3.326], [9.207, 4.728, 2.554], [10.076, 2.191, 0.367], [4.21, 9.43, 3.839], [2.036, 0.689, 0.311], [5.934, 4.574, 9.183], [6.731, 4.576, 4.036], [8.638, 8.623, 7.633], [4.716, 5.03, 6.246], [0.298, 7.962, 2.622], [1.218, 1.665, 2.462], [1.625, 9.486, 4.439], [5.103, 3.461, 2.28], [9.978, 5.725, 6.498], [0.451, 7.428, 8.305], [8.565, 7.603, 2.368], [4.384, 0.229, 0.978], [0.334, 4.596, 9.119], [9.014, 2.294, 2.796]], "Zr": [[3.264, 1.982, 1.592], [7.695, 5.284, 10.126], [0.124, 3.385, 1.99], [7.198, 3.302, 2.458]]}}, "structure_relaxed_by_dft": {"cubic_cell_side_angstrom": 10.573, "positions_angstrom": {"Al": [[3.221, 10.139, 10.185], [6.288, 10.283, 1.503], [4.303, 4.249, 9.948], [0.931, 7.735, 4.323], [8.481, 0.735, 3.286], [3.435, 6.342, 6.172], [0.754, 1.737, 7.011], [7.025, 7.31, 1.549], [0.629, 4.744, 5.417], [8.866, 10.364, 7.797], [1.576, 3.363, 9.497], [0.207, 10.114, 5.305], [2.404, 6.265, 1.132], [3.48, 3.754, 6.995], [5.039, 5.157, 2.179], [9.605, 4.413, 7.715], [5.483, 1.203, 10.254], [8.459, 2.157, 10.028]], "Ge": [[3.221, 9.07, 5.268], [1.781, 2.061, 4.098], [0.304, 0.654, 10.315], [9.59, 9.159, 2.217], [2.281, 7.87, 8.849], [6.566, 3.13, 8.056], [6.682, 0.401, 5.625], [4.292, 8.03, 2.797], [10.05, 6.245, 2.469], [9.696, 7.409, 7.002], [6.397, 5.025, 5.629], [5.77, 8.572, 9.556], [10.551, 6.265, 9.614], [3.92, 0.876, 7.24], [6.282, 8.098, 6.306]], "O": [[10.371, 9.824, 0.792], [1.827, 9.478, 9.261], [4.038, 8.472, 9.937], [4.246, 0.485, 8.95], [5.816, 8.545, 1.949], [7.879, 3.548, 0.531], [0.84, 1.231, 5.254], [7.979, 10.076, 2.105], [1.943, 3.352, 0.652], [4.419, 2.615, 10.504], [3.933, 5.391, 0.732], [2.92, 9.957, 6.767], [6.404, 10.034, 10.288], [6.585, 1.462, 1.318], [6.791, 1.853, 9.261], [9.204, 0.568, 9.362], [7.662, 0.813, 6.988], [7.303, 3.888, 6.629], [0.995, 5.411, 1.773], [2.878, 7.773, 1.86], [3.203, 6.888, 7.831], [7.082, 1.279, 4.173], [1.674, 6.752, 10.183], [4.983, 0.477, 5.9], [8.444, 3.506, 8.742], [5.976, 8.8, 7.869], [2.304, 4.867, 6.122], [0.963, 3.638, 4.025], [6.815, 7.326, 10.3], [9.716, 10.177, 3.812], [4.631, 7.783, 5.814], [10.382, 8.314, 5.634], [3.453, 2.018, 3.703], [6.657, 5.578, 1.49], [7.002, 9.268, 5.226], [10.366, 0.144, 6.962], [0.249, 6.091, 4.181], [0.963, 1.824, 8.825], [7.133, 6.576, 6.117], [2.644, 2.117, 6.817], [0.013, 3.354, 6.656], [2.48, 7.351, 5.08], [9.493, 6.284, 0.452], [8.906, 6.01, 8.613], [4.948, 2.647, 7.407], [3.033, 4.09, 8.734], [4.728, 6.421, 3.326], [9.179, 4.703, 2.561], [10.067, 2.181, 0.366], [4.206, 9.426, 3.825], [2.042, 0.695, 0.326], [5.916, 4.564, 9.147], [6.697, 4.565, 4.018], [8.58, 8.614, 7.598], [4.719, 5.029, 6.243], [0.306, 7.942, 2.615], [1.234, 1.66, 2.468], [1.625, 9.474, 4.433], [5.073, 3.441, 2.274], [9.961, 5.704, 6.479], [0.431, 7.434, 8.286], [8.541, 7.57, 2.393], [4.39, 0.224, 0.986], [0.324, 4.578, 9.103], [9.005, 2.279, 2.784]], "Zr": [[3.282, 1.984, 1.604], [7.665, 5.265, 10.095], [0.132, 3.368, 1.995], [7.183, 3.279, 2.459]]}}, "run_times": ["melt and quench on the learned potential PET-MAD-S 1.6 (with VASP's single points, to correct its pressure), 2 runs (102 atoms): 3,239 to 5,286 s each on 4 vCPUs (AMD EPYC, Intel Xeon).", "r²SCAN+rVV10 relaxation in VASP, 6 runs (97 to 102 atoms): 361 to 1,007 s each on 16 vCPUs (AMD EPYC, Intel Xeon).", "r²SCAN response to a field in VASP, 4 runs (97 to 102 atoms): 845 to 1,691 s each on 16 vCPUs (AMD EPYC, Intel Xeon).", "r²SCAN+rVV10 force constants in VASP, 4 runs (97 to 102 atoms): 669 to 1,061 s each on 16 vCPUs (AMD EPYC, Intel Xeon).", "r²SCAN+rVV10 elastic constants in VASP, 6 runs (97 to 102 atoms): 1,108 to 1,822 s each on 16 vCPUs (AMD EPYC, Intel Xeon).", "HSE06 levels in VASP, 4 runs (97 to 102 atoms): 188 to 318 s each on 16 vCPUs (AMD EPYC).", "r²SCAN optical spectrum in VASP, 4 runs (97 to 102 atoms): 553 to 968 s each on 16 vCPUs (AMD EPYC).", "melt and quench on the learned potential PET-MAD-S 1.6, 4 runs (97 to 102 atoms): 5,227 to 5,535 s each on 4 vCPUs (AMD EPYC)."]}